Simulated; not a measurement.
{"formula": "BaPtCuAl", "space_group": "R3m", "property": "relaxed structure and formation energy", "method": {"name": "r²SCAN", "program": "our DFT code", "known_error": "On alloys and other crystals with few anions or none in our tests, it missed measured formation enthalpies by 0.05 eV per atom and volumes by 1.5% on average. Its competing phases and elements may have used any of our builds. Put on one zero, their energies agreed within 0.13 meV per atom in nine of ten, but about one magnetic run in fifty ended in another state."}, "notes": ["A learned potential took the relaxation's first steps, and DFT finished it. No distortion of lower symmetry was looked for, except any that an order of spins or orbitals brings, so the crystal may be unstable against one.", "The values with spin–orbit coupling rest on a further run, with no atom moved. All the others leave it out. In our tests on six compounds, our DFT code and VASP differed by 0.01 eV per atom on average in the coupling's effect on the formation energy.", "The hull is built from a list of measured and predicted phases of these elements, in the same method. Most of those were relaxed by a learned potential and then loosely by DFT, which in a few left the potential's cell as it was.", "In our tests the cohesive energies of 22 transition metals missed by 0.4 eV per atom on average, and a compound carries its elements' errors in proportion.", "The states at the Fermi level are averaged over about 0.1 eV.", "The formation energy is relative to bcc Ba, fcc Pt, fcc Cu and fcc Al.", "Our list of phases has no other structure of this formula, so none was compared."], "values": {"formation_energy_eV_per_atom": -0.664, "energy_above_hull_meV_per_atom": 26, "cohesive_energy_eV_per_atom": 4.46, "band_gap_eV": 0.0, "states_at_fermi_level_per_eV_per_atom": 0.59, "unenhanced_sommerfeld_coefficient_mJ_per_K2_per_mol_of_atoms": 1.39, "density_g_per_cm3": 7.48, "volume_Å3_per_atom": 23.48, "magnetic_order": "none", "formation_energy_with_spin_orbit_eV_per_atom": -0.652, "band_gap_with_spin_orbit_eV": 0.0, "states_at_fermi_level_with_spin_orbit_per_eV_per_atom": 0.54, "dimensions_of_bonding": 3, "is_polar": true, "nearest_neighbours_Å": {"Pt–Al": 2.54, "Cu–Al": 2.57, "Ba–Cu": 3.19}, "neighbours": {"Ba": "4 Cu (1 at 3.19 and 3 at 3.55 Å), 4 Pt (1 at 3.28 and 3 at 3.49 Å) and 6 Al (3 at 3.70 and 3 at 3.91 Å)", "Pt": "3 Al at 2.54 Å, 3 Cu at 2.63 Å and 4 Ba (1 at 3.28 and 3 at 3.49 Å)", "Cu": "3 Al at 2.57 Å, 3 Pt at 2.63 Å and 4 Ba (1 at 3.19 and 3 at 3.55 Å)", "Al": "3 Pt at 2.54 Å, 3 Cu at 2.57 Å and 6 Ba (3 at 3.70 and 3 at 3.91 Å)"}, "lowest_mixture_of_other_formulas": [{"formula": "BaPtAl", "space_group": "P2_13", "share_of_atoms": 0.75, "formation_energy_eV_per_atom": -0.92, "structure_is_by_analogy": true}, {"formula": "Cu", "share_of_atoms": 0.25}], "energy_above_that_mixture_meV_per_atom": 26}, "structure": {"cell": {"a": 4.364, "c": 17.084}, "sites": [["Ba", "3a", 0, 0, 0], ["Pt", "3a", 0, 0, 0.1918], ["Cu", "3a", 0, 0, 0.8133], ["Al", "3a", 0, 0, 0.5084]], "relaxed_in": "r²SCAN", "before_relaxation": {"source": "a calculated one from the Alexandria database", "space_group": "R3m", "cell": {"a": 4.401, "c": 17.153}, "sites": [["Ba", "3a", 0, 0, 0], ["Pt", "3a", 0, 0, 0.1924], ["Cu", "3a", 0, 0, 0.8119], ["Al", "3a", 0, 0, 0.5093]]}}, "notes_on_the_results": {"notes": ["No lower state came from starting with parallel spins."]}, "run_times": {"relaxation_and_ground_state": ["The learned potential PET-MAD, first guess at the structure, which DFT may not use (4 atoms): 14 s on 4 vCPUs (AMD EPYC).", "Our DFT code, r²SCAN single point, 4 runs (4 atoms): from 7 s (108 k-points, spin-polarised) to 10 s (320 k-points, spin-polarised, light settings) on 4 vCPUs (AMD EPYC), summing to 33 s.", "Our DFT code, r²SCAN relaxation (4 atoms, 500 k-points, 5 steps): 18 s on 4 vCPUs (AMD EPYC).", "Our DFT code, r²SCAN relaxation (4 atoms, 2,560 k-points, 6 steps): 19 s on 16 vCPUs (AMD EPYC).", "Our DFT code, r²SCAN single point with band energies (4 atoms, 500 k-points, bands at 264 k-points): 18 s on 4 vCPUs (AMD EPYC).", "Our DFT code, r²SCAN single point with density of states (4 atoms, 1,568 k-points): 24 s on 4 vCPUs (AMD EPYC).", "Our DFT code, r²SCAN+SOC single point with density of states (4 atoms, 1,568 k-points): 14 s on 16 vCPUs (AMD EPYC).", "Together these used 16 vCPU-minutes."]}}